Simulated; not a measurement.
{"material": "P6₃/mmc Ta₂GaC(0001) on I4₁/amd Sn(110)", "family": "joints between two conductors", "design": {"substrate": "Sn", "film": "Ta2GaC", "fit": 1}, "method": "One abrupt interface between two stoichiometric slabs in vacuum, at 0 K, with the film strained to the substrate. Indices are on the axes of each space group's standard setting. Each crystal was relaxed beforehand in r²SCAN+rVV10 in VASP. The learned potential PET-MAD ranked its faces and endings, and with D3 chose the arrangement, and but for magnetic metals and some other magnets set the film's thinning and inner displacements and each slab's far face, which DFT holds as they are. r²SCAN+rVV10 in our DFT code (PAW, 480 eV, dipole correction) relaxed up to 6 Å on each side of the interface, and the same atoms of each slab alone, for up to three pairs of endings. The values are those of the pair with the highest work of separation less the cost of its two cuts, which is the potential's less what the bare slabs gain in DFT.", "check_against_measurements": {"summary": "The works were compared with published values for 30 pairs. The 6 pairs of solid elements, whose values rest on estimated surface energies, were 0.27 J/m² off (root mean square), but the 24 of a metal on a carbide, nitride or boride, mostly measured as liquid drops and then raised by 28% (the median by which the solid metals' calculated surface energies exceed their liquids' measured surface tensions), were 1.3 J/m² too high on average, and their differences hardly beat predicting none (1.15 against 1.26 J/m²). The work functions of 41 faces, nearly all of elements, were 0.31 eV off, and 0.11 eV too low on average. Works between other compounds, and the distance, are unchecked. About a fifth of the library was added after this comparison: most of its magnets, ordered alloys and semimetals, every crystal of over 24 atoms, and those with Pr, Nd or a noble gas.", "properties": {"work of separation": {"bar": "missed, with an error in a change of 1.18 J/m², against a bar of 0.45 and 1.44 for predicting no change", "least_change_taken_as_resolved": "1.45 J/m²"}, "contact potential": {"bar": "missed, with an error in a change of 0.41 eV, against a bar of 0.30 and 0.82 for predicting no change", "least_change_taken_as_resolved": "0.45 eV"}}}, "warnings": ["Nothing tests how far the two crystals would react in time, or whether this interface could be grown. Other faces, endings or oxygen contents can give very different values."], "caution": "Some of these results are doubtful; see the notes after them.", "substrate": {"formula": "Sn", "space_group": "I4_1/amd", "lattice_lengths_A": [5.836, 5.836, 3.185], "face": "(110)", "cells_in_the_ending": 1, "outer_planes_before_relaxing": "Sn, Sn at 2.1 Å", "bare_work_function_eV": 4.51}, "film": {"formula": "Ta2GaC", "space_group": "P6_3/mmc", "lattice_lengths_A": [3.097, 3.097, 13.534], "face": "(0001)", "cells_in_the_ending": 1, "outer_planes_before_relaxing": "Ta, C at 1.2 Å, Ta at 2.5 Å", "on_the_relaxed_bare_face": "each element's outermost atom lies at a depth of 0.0 Å for Ta, 1.1 Å for C and 4.5 Å for Ga", "note": "The lattice lengths are the unstrained crystal's, and the bare levels the strained film's.", "bare_work_function_eV": 5.0}, "fit": "6 cells of Ta₂GaC(0001) on 4 of Sn(110), with [11-20] along [001], in 52.6 Å² and 72 atoms; the film is strained by +2.9% and +2.6% in the plane and −2.8% along its normal", "values": {"work_of_separation_J_per_m2": 3.09, "shortest_distance_across_A": 2.85, "contact_potential_eV": 0.48}, "standard_errors": {}, "definitions": {"work_of_separation_J_per_m2": "The energy to part the interface into two relaxed slabs, with the film still strained.", "shortest_distance_across_A": "The shortest distance between an atom of the substrate and one of the film.", "contact_potential_eV": "The film's work function less the substrate's, on the bare faces that join."}, "search": ["the learned potential PET-MAD, with D3's dispersion, relaxed 32 placings of 2 pairs of endings, and has a work of separation of 3.12 J/m² for this one", "Sn ends, before relaxing and in one cell of its face, in Sn, Sn at 2.1 Å", "Ta₂GaC ends, before relaxing and in one cell of its face, in Ta, C at 1.2 Å, Ta at 2.5 Å"], "other_endings": ["in the same DFT with Ta₂GaC ending in Ga, Ta at 2.1 Å, which ranks 1.05 J/m² behind: contact potential −0.13 eV and work of separation 2.11 J/m², with a bare work function of 4.39 eV for Ta₂GaC and Ga–Sn nearest across (its joined cell's furthest atom, of Sn, moved 1.62 Å; less sure, for a rearranged joined cell and a slab that may have changed form)"], "bonding": "shortest distance across 2.85 Å (Ta–Sn, the film's atom first); contacts within 1.17 times their covalent radii and 0.7 Å of both atoms' shortest: Ta–Sn 22.8 per nm² at 2.85–3.26 Å", "structure": {"cell_A": [[3.185, 0.0, 0.0], [0.0, 16.508, 0.0], [0.0, 0.0, 38.4]], "symbols": "Sn Sn Sn Sn Sn Sn Sn Sn Sn Sn Sn Sn Sn Sn Sn Sn Sn Sn Sn Sn Sn Sn Sn Sn Ga Ta C Ta Ga Ta C Ta Ga Ta C Ta Ga Ta C Ta Ga Ta C Ta Ga Ta C Ta Ga Ta C Ta Ga Ta C Ta Ga Ta C Ta Ga Ta C Ta Ga Ta C Ta Ga Ta C Ta", "substrate_atoms": 24, "positions_from_the_learned_potential_A": [[1.6, 8.26, 7.34], [0.81, 10.32, 9.33], [0.01, 8.26, 11.46], [2.14, 10.26, 13.46], [1.88, 8.12, 15.56], [2.0, 10.18, 17.68], [0.0, 12.39, 7.34], [2.4, 14.45, 9.33], [1.6, 12.39, 11.46], [0.61, 14.36, 13.53], [2.15, 12.42, 15.72], [2.03, 14.56, 17.68], [1.6, 0.01, 7.34], [0.81, 2.07, 9.33], [0.01, 0.0, 11.46], [2.33, 2.05, 13.51], [1.4, 16.5, 15.52], [0.45, 1.89, 17.62], [0.0, 4.13, 7.34], [2.4, 6.2, 9.33], [1.6, 4.13, 11.46], [0.7, 6.14, 13.48], [0.31, 4.15, 15.72], [0.37, 6.32, 17.67], [0.42, 6.3, 31.06], [2.01, 7.21, 28.98], [0.42, 8.13, 27.78], [0.41, 6.3, 26.57], [2.0, 7.21, 24.47], [0.41, 6.29, 22.35], [0.41, 8.13, 21.17], [2.0, 7.22, 19.96], [2.01, 3.55, 31.06], [0.42, 4.46, 28.98], [2.01, 5.38, 27.78], [2.01, 3.54, 26.57], [0.41, 4.46, 24.47], [2.02, 3.57, 22.37], [2.01, 5.38, 21.11], [0.42, 4.42, 19.97], [0.42, 0.79, 31.06], [2.01, 1.71, 28.98], [0.42, 2.63, 27.78], [0.41, 0.79, 26.57], [2.0, 1.71, 24.47], [0.42, 0.78, 22.38], [0.43, 2.62, 21.23], [2.03, 1.73, 20.03], [2.01, 14.55, 31.06], [0.42, 15.47, 28.98], [2.01, 16.38, 27.78], [2.01, 14.55, 26.57], [0.41, 15.46, 24.47], [2.01, 14.55, 22.35], [2.02, 16.39, 21.16], [0.43, 15.46, 19.96], [0.42, 11.8, 31.06], [2.01, 12.72, 28.98], [0.42, 13.63, 27.78], [0.41, 11.8, 26.57], [2.0, 12.71, 24.47], [0.41, 11.83, 22.38], [0.42, 13.63, 21.11], [2.0, 12.67, 19.97], [2.01, 9.05, 31.06], [0.42, 9.96, 28.98], [2.01, 10.88, 27.78], [2.01, 9.05, 26.57], [0.41, 9.96, 24.47], [2.0, 9.03, 22.39], [2.0, 10.88, 21.25], [0.41, 9.99, 20.06]], "relaxed_positions_A": [[1.6, 8.26, 7.34], [0.81, 10.32, 9.33], [0.01, 8.26, 11.46], [2.21, 10.3, 13.44], [1.81, 8.26, 15.55], [1.96, 10.36, 17.7], [0.0, 12.39, 7.34], [2.4, 14.45, 9.33], [1.6, 12.39, 11.46], [0.72, 14.43, 13.51], [2.15, 12.48, 15.63], [2.04, 14.58, 17.71], [1.6, 0.01, 7.34], [0.81, 2.07, 9.33], [0.01, 0.0, 11.46], [2.46, 2.07, 13.51], [1.26, 16.6, 15.51], [0.5, 2.07, 17.69], [0.0, 4.13, 7.34], [2.4, 6.2, 9.33], [1.6, 4.13, 11.46], [0.97, 6.23, 13.5], [0.29, 4.17, 15.65], [0.31, 6.28, 17.7], [0.42, 6.21, 31.1], [2.02, 7.13, 29.02], [0.42, 8.04, 27.82], [0.42, 6.21, 26.61], [2.01, 7.12, 24.51], [0.41, 6.2, 22.38], [0.39, 8.04, 21.18], [1.98, 7.14, 20.0], [2.01, 3.46, 31.1], [0.42, 4.37, 29.02], [2.01, 5.29, 27.82], [2.01, 3.46, 26.61], [0.42, 4.37, 24.51], [2.02, 3.46, 22.42], [2.01, 5.29, 21.16], [0.43, 4.32, 20.03], [0.42, 0.71, 31.1], [2.02, 1.62, 29.02], [0.42, 2.54, 27.82], [0.42, 0.71, 26.61], [2.01, 1.62, 24.51], [0.43, 0.69, 22.4], [0.44, 2.53, 21.25], [2.04, 1.65, 20.04], [2.01, 14.46, 31.1], [0.42, 15.38, 29.02], [2.01, 16.3, 27.82], [2.01, 14.46, 26.61], [0.42, 15.38, 24.51], [2.01, 14.46, 22.38], [2.02, 16.3, 21.19], [0.43, 15.4, 20.0], [0.42, 11.71, 31.1], [2.02, 12.63, 29.02], [0.42, 13.54, 27.82], [0.42, 11.71, 26.61], [2.01, 12.62, 24.51], [0.41, 11.72, 22.42], [0.41, 13.54, 21.15], [2.0, 12.58, 20.04], [2.01, 8.96, 31.1], [0.42, 9.88, 29.02], [2.01, 10.79, 27.82], [2.01, 8.96, 26.61], [0.42, 9.87, 24.51], [1.99, 8.94, 22.4], [1.99, 10.78, 21.26], [0.39, 9.91, 20.05]], "largest_force_eV_per_A": 0.079}, "notes_on_the_results": {"warnings": ["In the joined cell, through much of the slab of Sn, some distances between neighbours have changed by about 0.3 Å beyond any strain, so it may no longer have the structure that is named."]}, "run_times": ["structure search with the learned potential PET-MAD and D3 (72 atoms): 93 s on 16 vCPUs (AMD EPYC).", "r²SCAN+rVV10 relaxation of a slab in our DFT code, 5 runs (24 to 72 atoms): 50 to 626 s each on 16 vCPUs (AMD EPYC, Intel Xeon).", "r²SCAN+rVV10 single point of a slab in our DFT code, 5 runs (24 to 72 atoms): 15 to 101 s each on 16 vCPUs (AMD EPYC)."]}